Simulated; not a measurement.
{"material": "amorphous Zr₇₄Hf₂₀Si₆ oxide", "nominal_atomic_percent": {"Hf": 6.67, "O": 66.67, "Si": 2.0, "Zr": 24.67}, "how_its_cells_were_made": "The learned potential PET-MAD-S 1.6 cooled 6 melts of about 102 atoms (starting temperature 3700 to 4100 K) at 81 to 260 K/ps, with its pressure corrected to DFT's, to 45% of their starting temperature, and then to 300 K in a few ps. VASP, in r²SCAN+rVV10 without spin, then relaxed each glass's atoms and volume at 0 K. Springs kept the hot anions from pairing. So fast a quench leaves more disorder than a real glass has, and the composition may really crystallise or unmix.", "cell": "Number 4 of 6. One cell's values scatter about the glass's.", "atoms_in_the_cell": {"Hf": 7, "O": 68, "Si": 2, "Zr": 25}, "structure": {"method": "A learned potential's quench, last relaxed in r²SCAN+rVV10 by our DFT code.", "cubic_cell_side_angstrom": 10.766, "positions_angstrom": {"Hf": [[4.56, 1.17, 2.11], [0.67, 2.28, 6.5], [10.04, 1.95, 2.88], [6.88, 1.48, 5.0], [6.54, 9.43, 2.64], [2.39, 5.02, 7.44], [10.09, 9.29, 1.62]], "O": [[7.32, 6.84, 9.02], [0.57, 5.8, 2.85], [1.18, 9.9, 9.37], [10.02, 3.8, 6.11], [3.38, 10.69, 10.68], [8.61, 6.9, 0.57], [2.1, 4.4, 10.5], [6.75, 4.28, 8.79], [0.07, 8.3, 7.9], [8.09, 9.36, 8.32], [8.01, 9.98, 1.23], [6.09, 9.76, 9.75], [2.44, 3.54, 6.03], [4.82, 5.63, 3.63], [2.45, 4.37, 3.69], [10.51, 10.55, 3.32], [3.73, 9.48, 4.8], [5.85, 4.63, 6.05], [6.91, 1.9, 9.25], [9.2, 8.4, 6.01], [4.66, 9.85, 1.97], [5.94, 1.67, 0.71], [3.44, 2.25, 0.72], [1.31, 1.66, 9.83], [6.06, 7.92, 3.86], [6.12, 0.6, 3.34], [7.63, 2.69, 6.72], [7.48, 4.7, 0.99], [4.75, 2.0, 5.33], [6.15, 0.0, 6.33], [0.91, 9.56, 5.27], [4.75, 4.56, 0.59], [1.37, 9.65, 1.67], [7.92, 9.6, 4.23], [8.81, 1.33, 4.52], [4.06, 1.98, 8.7], [10.31, 0.61, 1.1], [9.63, 6.04, 4.85], [2.8, 7.96, 10.67], [10.23, 0.62, 6.85], [2.84, 6.01, 1.49], [9.63, 3.95, 3.43], [6.87, 3.28, 4.04], [7.57, 5.7, 3.48], [4.12, 10.01, 7.83], [2.4, 7.71, 3.35], [0.95, 2.73, 1.62], [9.77, 8.97, 10.35], [3.71, 5.98, 6.08], [1.0, 5.91, 6.23], [9.09, 3.48, 9.01], [0.51, 7.45, 1.11], [4.86, 7.33, 9.25], [4.53, 3.13, 2.89], [2.26, 0.92, 6.82], [4.19, 4.81, 8.56], [5.74, 7.73, 6.47], [9.27, 0.93, 9.54], [2.67, 0.8, 2.88], [2.02, 6.43, 8.83], [1.01, 3.62, 8.09], [10.02, 4.68, 0.51], [6.18, 8.1, 1.0], [0.63, 2.36, 4.51], [9.22, 7.85, 2.9], [7.93, 6.01, 6.57], [8.44, 2.26, 1.74], [10.07, 6.1, 8.95]], "Si": [[1.63, 6.84, 2.17], [7.7, 2.97, 8.31]], "Zr": [[4.32, 7.32, 4.69], [5.11, 2.92, 9.99], [10.02, 6.7, 6.97], [9.76, 10.21, 5.16], [1.62, 0.81, 0.92], [8.22, 4.4, 5.26], [8.03, 7.52, 4.61], [7.69, 8.37, 10.3], [2.71, 0.48, 8.83], [5.85, 5.91, 7.6], [9.96, 10.18, 8.54], [0.41, 3.5, 10.05], [6.11, 9.31, 7.73], [4.18, 3.97, 4.91], [4.53, 9.0, 0.05], [2.78, 3.9, 1.73], [6.17, 4.51, 2.44], [0.58, 4.61, 4.58], [9.31, 5.75, 2.16], [3.58, 6.04, 10.2], [0.87, 7.85, 9.73], [8.42, 5.32, 9.96], [7.99, 1.11, 0.28], [4.03, 0.27, 6.05], [1.94, 9.77, 3.65]]}}, "density": {"method": "The volume that VASP's r²SCAN+rVV10 gave after the learned potential's quench.", "known_error": "It was 4% from the measured density (root mean square) in 45 oxide glasses and dense films.", "g_per_cm3": 6.22}, "thermal_conductivity": {"method": "Calculated by the harmonic theory of Allen and Feldman, in r²SCAN+rVV10 without spin, by our plane-wave PAW DFT code. That relaxed the cell's atoms again at its volume, to 0.003 eV/Å, and found its force constants by perturbation theory, at 500 eV and Γ. They were interpolated to 4×4×4 wavevectors, with the long-ranged forces of the Born charges. A mode's diffusivity sums its couplings to the others by the heat flux, and we gave that sum's delta function a Gaussian's standard deviation of 1.1 meV, which is four spacings of the lower half of the modes. The modes have Bose–Einstein statistics, and the structure is frozen at every temperature. Anharmonicity, the long free paths of sound waves, any electrons' heat and a film's interfaces are left out.", "known_error": "It usually reads low, and it failed its check on films. For about 55 bulk oxide glasses at room temperature, it gave a median 0.8 of the measured value, and 0.65 to 1.1 for eight in ten. About a quarter of those were measured as diffusivities, which we multiplied by our own heat capacities. For 19 oxide and nitride films the median was 0.8 too, but that range was 0.5 to 1.6, and it predicted the changes between one laboratory's films no better than assuming none. In–Zn and In–Ga–Zn oxides read 0.45 to 0.75, and no oxide of Hf or Zr could be checked. Other temperatures are nearly unchecked, and the cold values can be much lower still, as Si₃N₄'s was at 100 K.", "at_300_k_w_per_m_k": 0.963, "along_x_y_and_z_at_300_k_w_per_m_k": [0.984, 0.955, 0.952], "by_temperature_w_per_m_k": {"100 K": 0.455, "150 K": 0.65, "200 K": 0.792, "250 K": 0.892, "300 K": 0.963, "400 K": 1.05, "500 K": 1.1, "600 K": 1.13}}, "dielectric_response": {"method": "Perturbation theory in r²SCAN+rVV10 by our DFT code, on a shifted 2×2×2 mesh, with the ions' part from the harmonic modes at Γ. One soft mode can dominate that part in a cell.", "known_error": "These weren't themselves checked against measurements. In 356 oxide cells both constants were a median 2% above those of a method in VASP, whose static constant erred by about 25% against measured oxides. That one was 1.6 to 1.8 times too high for five of nine films with much La or Zr, and only 0.4 to 0.6 of the four highest measured constants, those of Nb₂O₅, SrTa₂O₆, LaLuO₃ and a bismuth borate.", "electronic_dielectric_constant": 4.61, "static_dielectric_constant": 21.7, "mean_born_charges_e": {"Hf": 5.24, "O": -2.52, "Si": 3.66, "Zr": 5.09}}, "notes_on_the_results": {"remarks": ["2 of the 6 melts showed Bragg peaks at first, and ended amorphous only when cooled again, faster."]}, "run_times": ["r²SCAN+rVV10 relaxation, perturbation theory with a field and Allen–Feldman sums in our DFT code (102 atoms): 603 s on 16 vCPUs (AMD EPYC)."]}